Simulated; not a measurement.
{"step": "Si–H → bare Si + H on a nearby anion", "site": "a dangling bond on Si, backed by three Si", "place": "0.8 Å into the Si₀.₇₅Ge₀.₂₅ from interface 2, strained Si₀.₇₅Ge₀.₂₅(001) under SiO₂", "stack": "SiO₂ on strained Si₀.₇₅Ge₀.₂₅(001)", "series": ["H that leaves one passivated site, to end on a nearby anion (at H110, a dangling bond on Si, backed by three Si) in a stack of SiO₂ on strained Si₀.₇₅Ge₀.₂₅(001), by the charge", "the step X–H → bare X + H on a nearby anion (X is the site's own atom), at the dangling bonds in a stack of SiO₂ on strained Si₀.₇₅Ge₀.₂₅(001)"], "model": "The clean cell has 208 atoms and is 10.9 × 10.9 Å in the plane. It repeats 18 Å of Si₀.₇₅Ge₀.₂₅ and 12 Å of amorphous SiO₂, with no vacuum. In the plane the Si₀.₇₅Ge₀.₂₅ has r²SCAN's lattice constant of Si (a = 5.444 Å). The alloy is ordered, but its atoms that bond to the film's anions are all Si, and so are those that bear H. Its band edges are those of a 16-atom cell of another order, which in r²SCAN lay within 0.06 eV (about 10% of the gap) of the mean of six random 64-atom ones. The film is one small, fully bonded network of about 2.2 g/cm³, which stands in for the glass. The channel's atoms with one, two and three bonds to O number 2, 5 and 2 at interface 1, and 2, 5 and 0 at interface 2. The cell has the bonds of a model of SiO₂ on Si(001). That is one of 48 networks that were annealed by switching bonds under a model of springs, with six H atoms on chosen sorts of site. The learned potential PET-MAD relaxed the lowest, and r²SCAN chose among eight for a low energy, a clean gap, a small field in the channel and a usual density. The cell was aged until 47 anneals and pushes with PET-MAD proposed nothing that r²SCAN put 0.01 eV lower. r²SCAN then relaxed its atoms and its period. A real interface has many local structures, and this is only one. The disorder of so small a cell leaves a built-in field of about 0.5 V/nm in the film, in HSE06, which shifts its levels with depth. The alloy's order has two planes of pure Si and two of half Ge in turn, which a trend with depth will follow. The three planes beside interface 2 have no Ge.", "method": "Plane-wave PAW DFT in our DFT code, with waves that fade out about a cutoff of 510 eV and end at 561, the one k-point (¼, ¼, ¼) and 0.01 eV of Gaussian smearing. A model of springs sketched routes for this step, with its possible partners and the sides from which they meet. A learned potential followed those, and proposed 2 routes. The meta-GGA r²SCAN took a single point at each one's top, and relaxed the ends of each, with all atoms free in a fixed lattice. It ran a climbing-image nudged elastic band of five inner images on 1 of them. The screened hybrid HSE06 then relaxed that route's ends and band again. The values in the double range-separated hybrid HISS are single points on HSE06's structures. The values in the GGA RPBE are single points on r²SCAN's structures. The periodic images of each stage's fitted dipole are removed by this study's own model of layered dielectrics. Every functional's start, top and end were solved with a search for lower electronic states. This is one step at one site of one model, and another mechanism can be lower. The energies have no vibrations, tunnelling or temperature.", "known_errors": "Against 10 measured activation energies of H₂'s reaction with dangling bonds and of the H's loss, with zero-point terms, HSE06 was 0.35 eV off on average (16% of their size). That missed our marks, but beat predicting no change between like cases. The others' mean misses were: HISS 0.36 eV (17%), r²SCAN 0.39 eV (18%). At the Si and Ge of a channel, its barriers counted from H₂ in the gas were on average 0.33 eV too low (21%), and its energies to free an H atom 0.48 eV too high (18%). Some of the measured barriers count from H₂ dissolved in the oxide, which could move that first error by 0.1 eV (6%) either way. Those are all in Si, SiGe, SiC or SiO₂, and no other material's, passivant's or step's energy was checked. In 162 cases drawn at random, a wider search from another seed found a top over 0.1 eV lower in r²SCAN for 11, by up to 1.05 eV (65% of its barrier). In 124 cases, VASP's r²SCAN barrier on the same structures differed by 0.01 eV on average (0.9%).", "notes": ["In r²SCAN the end lies under 0.03 eV below the top, and so is hardly a minimum."], "conventions": "The reaction energy is the end's less the start's. Each is this route's own local minimum, with the reactants or the products side by side, and their lowest form can lie well under it. Atoms keep their numbers in the clean stack, but for added ones and the site's own H, which follow those, and z runs across the layers. Each near atom is given in one periodic image, so a bond may cross the cell's edge. An IAO charge is an atom's charge in our DFT code's intrinsic atomic orbitals.", "bonds_in_HSE06": {"broken": ["Si7–H209"], "formed": ["O167–H209"]}, "barrier_eV": {"HSE06": 2.8, "HISS": 3.06, "r²SCAN": 2.78, "RPBE": 2.64}, "reverse_barrier_eV": {"HSE06": 0.09, "HISS": 0.14, "r²SCAN": 0.03, "RPBE": 0.04}, "reaction_energy_eV": {"HSE06": 2.71, "HISS": 2.92, "r²SCAN": 2.76, "RPBE": 2.6}, "agreement_of_the_functionals": {"spread_of_the_barrier": "0.42 eV, or 15% of HSE06's barrier", "all_give_the_reaction_energy_one_sign": true}, "paths": {"HSE06": {"distance_along_it_angstrom": [0.0, 0.71, 1.32, 1.97, 2.62, 2.96, 3.35], "uncorrected_energy_eV": [0.0, 0.05, 0.29, 1.22, 2.83, 2.78, 2.76], "lengths_angstrom": {"Si7–H209": [1.48, 1.48, 1.49, 1.62, 2.27, 2.59, 2.73], "O167–H209": [3.0, 2.81, 2.44, 1.89, 1.15, 1.02, 1.01]}}, "r²SCAN": {"distance_along_it_angstrom": [0.0, 0.5, 0.98, 1.61, 2.08, 2.63, 3.05], "uncorrected_energy_eV": [0.0, 0.02, 0.12, 0.6, 1.7, 2.82, 2.8], "lengths_angstrom": {"Si7–H209": [1.48, 1.48, 1.49, 1.52, 1.78, 2.37, 2.66], "O167–H209": [2.97, 2.83, 2.63, 2.19, 1.71, 1.11, 1.03]}}}, "hydrogen's_vibrations_in_r²SCAN": {"moving_atoms_with_all_others_held": ["H209"], "harmonic_modes_per_cm": {"start": [569, 660, 2201], "top": [513, 840, 1625], "end": [665, 1113, 2555]}, "note": "The top's unstable mode needs atoms that are held here, so it isn't among these, and the top's zero-point term keeps a mode too many.", "zero_point_energy_to_add_eV": {"barrier": {"H": -0.028, "D": -0.02}, "reverse_barrier": {"H": -0.084, "D": -0.059}, "reaction_energy": {"H": 0.056, "D": 0.04}}}, "rates": {"about": "Estimates as (kT/h) exp(−barrier/kT), with any zero-point term above, and with no entropy or tunnelling. They are for atoms that already lie as at that end, so the supply of a reactant isn't in them. A barrier under 0.15 eV has none, nor has a path with no top between its ends, or an end that is held or that lies over a dip. The isotope ratio is from the harmonic partition functions of the modes above. An error of 0.1 eV is a factor of 18 at 125 °C, and of 6 at 400 °C.", "forward at 125 °C": {"log10_per_second": {"HSE06": -22.2, "HISS": -25.5, "r²SCAN": -21.9, "RPBE": -20.1}, "spread_in_decades": 5.4, "rate_over_that_with_D_for_every_moving_H": 1.3}, "forward at 400 °C": {"log10_per_second": {"HSE06": -7.6, "HISS": -9.6, "r²SCAN": -7.5, "RPBE": -6.4}, "spread_in_decades": 3.2, "rate_over_that_with_D_for_every_moving_H": 1.1}}, "electrons_in_HSE06": {"gap of Si₀.₇₅Ge₀.₂₅, eV": 0.91, "start": {"iao_charges": {"H209": -0.07, "Si7": 0.1, "O167": -0.92}}, "top": {"iao_charges": {"H209": 0.3, "Si7": -0.28, "O167": -0.78}}, "end": {"iao_charges": {"H209": 0.4, "Si7": -0.36, "O167": -0.75}, "localised orbitals over the valence edge of Si₀.₇₅Ge₀.₂₅": [{"eV": -0.32, "spin": "both", "filling": 1.0, "largest_shares": {"Si7": 0.3, "H209": 0.07, "Si15": 0.06}}]}}, "ends_in_HSE06": {"start": [{"atom": "H209", "bonds_angstrom": {"Si7": 1.48}}, {"atom": "Si7", "bonds_angstrom": {"H209": 1.48, "Si15": 2.361, "Si16": 2.373, "Si8": 2.417}, "bond_angles_degrees": [103.8, 108.0, 108.1, 108.1, 112.8, 115.6]}, {"atom": "O167", "bonds_angstrom": {"Si128": 1.622, "Si130": 1.627}, "bond_angles_degrees": [150.9]}], "end": [{"atom": "H209", "bonds_angstrom": {"O167": 1.007}}, {"atom": "Si7", "bonds_angstrom": {"Si15": 2.383, "Si16": 2.426, "Si8": 2.431}, "bond_angles_degrees": [98.8, 99.6, 101.4]}, {"atom": "O167", "bonds_angstrom": {"H209": 1.007, "Si130": 1.773, "Si128": 1.788}, "bond_angles_degrees": [101.5, 118.7, 139.1]}]}, "near_atoms_in_HSE06_angstrom": {"start": {"H209": [1.39, -0.15, 0.75], "O167": [-0.94, -0.62, -1.07], "Si128": [-0.31, -2.01, -0.51], "Si7": [1.67, 0.09, 2.19], "O175": [-0.55, -2.09, 1.1], "Si130": [-1.79, 0.2, -2.18], "O186": [1.27, -2.08, -0.79], "O170": [0.58, 2.73, -1.18], "O161": [-1.22, 2.74, 0.72], "O143": [-0.9, 1.37, -2.88], "Si140": [0.54, 2.1, -2.68], "Si15": [-0.21, 0.92, 3.36], "Si4": [-1.86, 2.03, 2.05], "O151": [-3.1, 0.94, -1.57], "O159": [1.61, 0.92, -2.95], "O205": [-2.97, 0.9, 1.58], "O181": [-1.03, -3.3, -1.18], "O164": [-2.27, -0.89, -3.27], "Si116": [2.64, -2.26, -1.62], "Si8": [3.36, 1.82, 2.16], "O185": [3.59, 2.29, 0.59], "O146": [3.85, -1.43, -0.9], "Si16": [2.53, -1.76, 3.39], "Si23": [1.06, 2.26, 4.81], "Si24": [3.91, -0.48, 4.79]}, "top, those over 0.1 Å from the start": {"H209": [0.0, 0.0, 0.0], "O167": [-0.7, -0.5, -0.76], "Si128": [-0.2, -2.13, -0.37], "Si7": [1.38, 0.09, 1.79], "O175": [-0.49, -2.24, 1.2], "Si130": [-1.69, 0.22, -2.01], "O186": [1.33, -2.21, -0.77], "O143": [-0.84, 1.35, -2.77], "O151": [-3.04, 0.9, -1.46], "O164": [-2.03, -1.04, -2.93], "Si8": [3.19, 1.74, 2.04], "Si16": [2.35, -1.66, 3.23], "Si24": [3.78, -0.49, 4.7]}, "end, those over 0.1 Å from the start": {"H209": [-0.3, 0.08, -0.21], "O167": [-0.81, -0.51, -0.84], "Si128": [-0.21, -2.14, -0.39], "Si7": [1.49, 0.05, 1.86], "O175": [-0.51, -2.2, 1.18], "O164": [-2.11, -1.02, -3.01], "Si8": [3.22, 1.74, 2.1], "Si16": [2.4, -1.68, 3.29]}}, "other_routes_in_r²SCAN": ["Its end relaxed to the start's bonds, or most of the way."], "run_times": ["r²SCAN relaxation in our DFT code (208 atoms): 37 s on 16 vCPUs (AMD EPYC).", "r²SCAN single point with a search for lower states in our DFT code, 4 runs (208 atoms): 97 to 554 s each on 16 vCPUs (AMD EPYC, Intel Xeon).", "sketches of the reaction's routes from a model of springs: 4 s on 2 vCPUs (AMD EPYC).", "searches for saddles and their ends with a learned potential, and not DFT (208 atoms): 20 s on one shared H100.", "r²SCAN single point in our DFT code, 2 runs (208 atoms): 24 to 96 s each on 16 vCPUs (AMD EPYC, Intel Xeon).", "r²SCAN relaxation of a reaction's end in our DFT code, 4 runs (208 atoms): 45 to 286 s each on 16 vCPUs (AMD EPYC, Intel Xeon).", "r²SCAN elastic band in our DFT code (208 atoms): 635 s on 16 vCPUs (Intel Xeon).", "HSE06 relaxation in our DFT code (208 atoms): 221 s on 16 vCPUs (AMD EPYC).", "HSE06 single point with a search for lower states in our DFT code, 4 runs (208 atoms): 29 to 34 s each on one H100.", "HSE06 relaxation of a reaction's end in our DFT code, 2 runs (208 atoms): 324 to 597 s each on 16 vCPUs (AMD EPYC 9755, Intel Xeon Platinum 8488C).", "HSE06 elastic band in our DFT code (208 atoms): 1,642 s on 32 vCPUs (AMD EPYC 9755).", "HISS single point with a search for lower states in our DFT code, 3 runs (208 atoms): 43 to 44 s each on one H100.", "HISS single point with a search for lower states in our DFT code (208 atoms): 58 s on one H200.", "RPBE single point with a search for lower states in our DFT code, 4 runs (208 atoms): 51 to 144 s each on 16 vCPUs (AMD EPYC, Intel Xeon).", "r²SCAN displacements of hydrogen in our DFT code, 3 runs (208 atoms): 119 to 210 s each on 16 vCPUs (AMD EPYC, Intel Xeon)."]}